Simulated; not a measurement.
{"formula": "ZrTaN", "space_group": "P4/nmm", "property": "pair of antisites", "of": {"defect": "Ta and Zr on each other's sites", "charge": 0}, "method": {"name": "r²SCAN supercell, relaxed in a fixed cell", "program": "dft", "known_error": "It wasn't checked against measurement; in our tests larger cells changed it by up to 0.52 eV, and may change it by more where the two atoms aren't neighbours or leave their sites."}, "notes": ["Two nearby atoms of unlike elements, from among Ta and Zr, were exchanged in a supercell of 48 atoms that repeats every 9.4 Å, and all atoms were relaxed in the fixed cell.", "The values leave out spin–orbit coupling."], "structure": {"origin_choice": 2, "cell": {"a": 3.34, "c": 7.779}, "sites": [["Zr", "2c", 0.25, 0.25, 0.1442], ["Ta", "2c", 0.25, 0.25, 0.5878], ["N", "2c", 0.25, 0.25, 0.859]], "relaxed_in": "r²SCAN", "starting_structure": "a calculated one from the Alexandria database"}, "values": {"energy_to_exchange_two_nearby_atoms_eV": 2.22}, "ground_state": {"method": "r²SCAN", "program": "dft", "energy_above_hull_meV_per_atom": 33, "magnetic_order": "none"}, "notes_on_the_results": {"notes": ["The cheapest pair is Ta–Zr (3.45 Å), whose exchange takes 2.22 eV.", "The mean distance to the atoms that were nearest to each site goes from 2.11 to 2.17 Å with Zr on Ta's site (1 N) and from 2.33 to 2.29 Å with Ta on Zr's site (5 N).", "A learned potential (PET-OMat) gave DFT its first guesses, and found no other low minimum by pushing the atoms around this pair, leaving aside any in which it goes back. Also relaxed: Ta–Zr (3.15 Å), 0.01 eV higher."]}, "run_times": {"this_property": ["The learned potential PET-OMat, relaxations of a supercell with an antisite pair (48 atoms, 2 defect positions): 23 s on 16 vCPUs (AMD EPYC).", "r²SCAN relaxation in a fixed cell, 2 runs (48 atoms, 3×3×3 k-mesh, 5 steps): 75 s to 1.9 min each on 4 vCPUs (Intel Xeon).", "r²SCAN relaxation in a fixed cell (48 atoms, 3×3×3 k-mesh, 5 steps): 22 s on 16 vCPUs (AMD EPYC).", "r²SCAN single point, 2 runs (48 atoms, 3×3×3 k-mesh, spin-polarised): 75 s to 3.0 min each on 4 vCPUs (Intel Xeon).", "r²SCAN single point, 2 runs (48 atoms, 3×3×3 k-mesh, spin-polarised): 30 to 55 s each on 16 vCPUs.", "r²SCAN single point, 2 runs (48 atoms, 200 k-points): 5 to 6 s each on one H100 GPU.", "r²SCAN single point, 2 runs (6 atoms): 4 s (216 k-points) and 5 s (1,600 k-points) on 4 vCPUs.", "Together these used 65 vCPU-minutes and 11 s of an H100.", "Its runs, timed or not, include those on the perfect crystal."]}}